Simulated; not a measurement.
{"formula": "BiVO4", "space_group": "I4_1/a", "property": "the electronic and static permittivities, Born charges and optical vibrations at Γ", "method": {"name": "the dielectric response, starting from the crystal as relaxed in HSE06+D3", "program": "our DFT code", "run_in": "HSE06+D3", "by_quantity": ["birefringence: HSE06+D3, of the electrons alone, at long wavelengths; in size", "refractive index: HSE06+D3, of the electrons alone, at long wavelengths"], "in_general": "Perturbation theory gives the electronic permittivity and, except in most magnets, the Born charges. Where it can't take the ground state's functional, another stands in. Harmonic vibrations give the ions' part. Against measurements, r²SCAN's electronic permittivity was typically 5% off (HSE06's 2%), at worst 31% high or 66% low, and the top frequency 3%. Across 120 crystals, r²SCAN's static permittivity was typically 4% off below 20, and 21% above. Our DFT code gives the electrons' response and force constants. A repeat uses VASP. Our own scripts take slopes where runs give only forces or Berry phases, impose symmetry and sum rules, find the modes, and apply Gonze and Lee's formulas.", "caveats": ["Our DFT code calculated the response to a field and the vibrations at Γ by perturbation theory in HSE06+D3, for the relaxed crystal. The force constants come from a coarser k-mesh than usual, and are corrected by the change that r²SCAN shows between the two. The field's k-mesh was a little too coarse. So the response is corrected by two thirds of the change that r²SCAN shows from that mesh to a converged one, since HSE06's electronic permittivity changed by about that share in our tests.", "Those differ slightly, which adds to the error of any difference between the runs, and can by itself fail a check."]}, "structure": {"origin_choice": 2, "cell": {"a": 5.074, "c": 11.517}, "sites": [["Bi", "4a", 0, 0.25, 0.125], ["V", "4b", 0, 0.25, 0.625], ["O", "16f", 0.1387, -0.0014, 0.2963]], "relaxed_in": "HSE06+D3", "starting_structure": "a calculated one from the Materials Project"}, "values": {"electronic_permittivity": 5.96, "static_permittivity": 71.5, "refractive_index": 2.441, "birefringence": 0.171, "lowest_optical_vibration_at_Γ_in_cm⁻¹": 58, "highest_vibration_at_Γ_without_the_longitudinal_shift_in_cm⁻¹": 868, "highest_vibration_at_Γ_with_the_longitudinal_shift_in_cm⁻¹": 929}, "notes_on_the_results": {"notes": ["Our DFT code calculated the response to a field and the vibrations at Γ by perturbation theory in HSE06+D3, for the relaxed crystal. The force constants come from a coarser k-mesh than usual, and are corrected by the change that r²SCAN shows between the two. The field's k-mesh was a little too coarse. So the response is corrected by two thirds of the change that r²SCAN shows from that mesh to a converged one, since HSE06's electronic permittivity changed by about that share in our tests. Uncorrected, its mean is 5.88.", "Electronic permittivity ε∞, with the ions held: 6.24 in the plane of a and b and 5.41 along c, with a mean of 5.96. Well below the gap and above the vibrations, the mean gives a refractive index of 2.441, and the birefringence is 0.171, with the lower index for a field along c.", "Born charges in e, as means over directions: Bi +5.83, V +5.24 (principal values +4.18, +5.77 and +5.77), O −2.77 (principal values −5.10, −2.26 and −0.95).", "Static permittivity, with the ions free and the cell held: 66.6 in the plane of a and b and 81.5 along c, with a mean of 71.5. Of the 65.6 that the ions add to the mean, 36.2 comes from the vibration at 103 cm⁻¹ (kinetic energy 54% O, 27% Bi and 19% V) and 24.1 from that at 69 cm⁻¹ (35% Bi, 35% O and 30% V). The polar vibrations' mean frequency, weighted by what each adds and taken over inverse squares, is 87 cm⁻¹.", "Optical vibrations at Γ, without the longitudinal shift, run from 58 to 868 cm⁻¹, and number 33. The lowest one's kinetic energy is 89% Bi, and the highest one's 100% O. With the field that a long polar wave brings, the highest frequency in any direction is 929 cm⁻¹, and that vibration's kinetic energy is 67% O and 32% V."]}, "run_times": {"this_calculation": ["Our DFT code, HSE06+D3 DFPT Γ-point phonons with their ground state (12 atoms, 32 k-points): 91 s on 16 vCPUs (AMD EPYC).", "Our DFT code, r²SCAN DFPT Γ-point phonons with their ground state, 2 runs (12 atoms): 30 s (128 k-points) and 36 s (32 k-points) on 16 vCPUs (Intel Xeon).", "Our DFT code, HSE06 single point (12 atoms, 32 k-points): 6 s on 16 vCPUs (AMD EPYC).", "Our DFT code, HSE06 DFPT permittivity and Born charges with their ground state (12 atoms, 32 k-points): 3.0 min on 16 vCPUs (AMD EPYC).", "Our DFT code, r²SCAN DFPT permittivity and Born charges with their ground state (12 atoms, 32 k-points): 57 s on 4 vCPUs (AMD EPYC).", "Our DFT code, r²SCAN DFPT permittivity and Born charges with their ground state (12 atoms, 128 k-points, 128-point k-mesh for the density and further k-points of its own for the field's response): 7 s on 16 vCPUs (AMD EPYC).", "Together these used 97 vCPU-minutes."]}}